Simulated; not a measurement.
{"formula": "Cs3Co2F9", "space_group": "C2/c", "property": "Bader charges", "method": {"name": "r²SCAN+U (U = 2.3 eV on Co), with Bader's analysis of the density", "program": "our DFT code", "known_error": "In our tests on over 100 crystals, our DFT code's and VASP's mean charges of an element differed by 0.01 e in the median, and by about 0.3 e at most, in perchlorates, where our DFT code's match a calculation with all the electrons."}, "notes": ["Sites are numbered by element in the order of the structure's list, and are given only where an element's atoms differ by 0.05 e or more.", "A Bader charge is not an oxidation state: in a salt it's usually smaller, and in an alloy it also counts how the atoms share the space.", "Our own script averages the atoms' charges, and gives any maximum of the density on a bond between two like atoms of a non-metal or metalloid to those atoms.", "The remaining notes are on the crystal's structure and ground state.", "In our tests on five chlorides and bromides, the gap in r²SCAN with a U was up to 1.5 eV too narrow. We have tested no fluoride, whose gap may be several eV too narrow.", "r²SCAN+U can choose the wrong magnetic order, or give one to a crystal that really has none.", "With a U, an order of the d orbitals can distort a crystal far more than it really does."], "caution": "The crystal's structure or ground state is in some doubt; see the notes after the results.", "structure": {"cell": {"a": 11.609, "b": 10.949, "c": 7.966, "beta": 94.43}, "sites": [["Cs", "4e", 0, 0.0874, 0.25], ["Cs", "8f", 0.1721, 0.4239, 0.0945], ["Co", "8f", 0.0969, 0.2516, 0.653], ["F", "4e", 0, 0.6116, 0.25], ["F", "8f", 0.0655, 0.1826, 0.8812], ["F", "8f", 0.0751, 0.3208, 0.4441], ["F", "8f", 0.1596, 0.1022, 0.5867], ["F", "8f", 0.2298, 0.3173, 0.7543]], "relaxed_in": "r²SCAN+U (U = 2.3 eV on Co)", "starting_structure": "a calculated one from the Alexandria database"}, "values": {"mean_charges_e": {"Cs": 0.94, "Co": 1.95, "F": -0.74}, "charges_of_unlike_sites_e": {"F1": -0.78, "F2": -0.76, "F3": -0.72, "F4": -0.76, "F5": -0.72}, "mean_basin_volumes_Å3": {"Cs": 33.6, "Co": 7.5, "F": 15.2}}, "ground_state": {"method": "r²SCAN+U", "program": "our DFT code", "energy_above_hull_meV_per_atom": 10, "magnetic_order": "ferromagnetic", "kind_of_order_is_decided_in_this_method": false}, "notes_on_the_results": {"notes": ["The remaining notes are on the crystal's structure and ground state.", "The crystal's relaxation began in space group R-3c with 28 atoms in the primitive cell, and didn't keep that symmetry.", "The magnetic order is undecided, since the lowest states are too close to rank with confidence."]}, "run_times": {"this_property": ["Our DFT code, r²SCAN+U single point with Bader charges (28 atoms, 80 k-points, spin-polarised): 2.5 min on 16 vCPUs (Intel Xeon)."]}}